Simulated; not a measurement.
{"formula": "BiO(IO3)", "space_group": "Pca2_1", "property": "point defect", "of": {"defect": "C on O's site", "site": ["O", "4a", 0.1531, 0.7017, 0.227]}, "method": {"name": "DD-RSH-CAM supercell at one k-point, with the atoms held where r²SCAN+rVV10 left them after a search in PBEsol, and corrected for its size", "program": "VASP 6.6.1, with our DFT code for the band gap and the permittivities, and pydefect 0.10.1 for the correction", "known_error": "Four deep acceptors' levels were 0.4 to 1.2 eV deeper than measured."}, "notes": ["Charges from +4 to −2 were calculated, in a supercell of 96 atoms whose images lie 11.4 Å apart. There, at one mean-value k-point, away from Γ, VASP relaxed 26 defect structures with PBEsol, and then, with r²SCAN+rVV10, the best at each charge that the defect held. A relaxation stops, often at its first step in the second functional, once it is predicted to gain under 4 meV more in the first or 8 meV in the second, and that gain is counted. One that runs out of steps may have up to 50 meV left. The size correction (after Kumagai and Oba) uses a static permittivity of 17 to 41 by axis. Of three sites it is on the one that is lowest at a charge of −2, by 0.58 and 1.30 eV in PBEsol. Its other charges were started only there, and on another site its levels may differ. Of the four sites that O has, only three were calculated.", "VASP then ran DD-RSH-CAM on seven of the defect's structures and on the perfect cell, with the atoms held. Those are the states that were stable in r²SCAN or might become so, and the hybrid hasn't tested any other charge. The valence-band top is the perfect cell's highest level, moved by r²SCAN's step from its k-point to the true top, and the gap of 4.2 eV is DD-RSH-CAM's by our DFT code. These values leave out spin–orbit coupling, which narrows the ground state's gap by 0.23 eV. DD-RSH-CAM's share of exact exchange falls from 100% at short range to 19% at long range, which is the inverse of the crystal's electronic permittivity, and is half way between at 0.4 Å.", "In our tests on nine oxides of Zn, Cd or main-group metals, DD-RSH-CAM's gap was always wider than the measured one, by 0.7 eV on average. So this gap may be too wide, and levels may lie nearer one edge or both than is given.", "The remaining notes are on the crystal's structure and ground state.", "Without spin–orbit coupling, a wide gap in r²SCAN+rVV10 of an oxide of Bi is typically within about 10% of the measured edge of absorption.", "With spin–orbit coupling a gap in r²SCAN+rVV10 is usually too narrow, so it needn't be nearer the real one than the gap without."], "caution": "Some of these results are doubtful; see the notes after them.", "values": {"host_band_gap_eV": 4.23, "stable_charges": [4, 2, -1, -2], "further_charges_may_be_stable": true, "transition_levels": [{"charges": "+4/+2", "above_valence_band_eV": 1.75, "below_conduction_band_eV": 2.48}, {"charges": "+2/-1", "above_valence_band_eV": 2.74, "below_conduction_band_eV": 1.48}, {"charges": "-1/-2", "above_valence_band_eV": 2.76, "below_conduction_band_eV": 1.47}]}, "structure": {"cell": {"a": 5.621, "b": 11.016, "c": 5.702}, "sites": [["Bi", "4a", 0.016, 0.1102, 0], ["I", "4a", 0.0021, 0.368, 0.4776], ["O", "4a", 0.1177, 0.2189, 0.3859], ["O", "4a", 0.1531, 0.7017, 0.227], ["O", "4a", 0.2398, 0.001, 0.7359], ["O", "4a", 0.2418, 0.4315, 0.1342]], "relaxed_in": "r²SCAN+rVV10", "starting_structure": "a measured one from the Crystallography Open Database"}, "ground_state": {"method": "r²SCAN+rVV10", "program": "our DFT code", "energy_above_hull_meV_per_atom": 0, "magnetic_order": "none"}, "notes_on_the_results": {"notes": ["As the Fermi level rises through the gap, the defect's charge goes from +4 to +2, then −1, then −2. (+4/+2) lies 1.75 eV above the valence-band top and 2.48 eV below the conduction-band bottom. It takes more than one electron at once (negative U), and there the charge +3 lies 0.32 eV higher. (+2/−1) lies 2.74 eV above the valence-band top and 1.48 eV below the conduction-band bottom. It takes more than one electron at once (negative U), and there the charge +1 lies 0.00 eV higher and 0 lies 0.85 eV higher. (−1/−2) lies 2.76 eV above the valence-band top and 1.47 eV below the conduction-band bottom.", "Counting from the valence-band top, the study from r²SCAN+rVV10's energies, in HSE06's gap of 3.5 eV, has (+4/+2) at 1.14 eV; (+2/−1) at 2.14 eV; (−1/−2) at 2.18 eV. That puts (+4/+2) 2.40 eV, (+2/−1) 1.40 eV and (−1/−2) 1.37 eV below HSE06's conduction-band bottom.", "At a charge of −2, it has 1 O at 1.21 Å, where O had 1 I at 1.84 Å (of which 1 I is now 2.19 Å away), and lies 1.4 Å off the site, and one I atom has moved 1.1 Å off its site. At a charge of −1, with one unpaired electron and 86% of the atoms' spin on one C, one I and two O, it has 1 O at 1.19 Å, where O had 1 I at 1.84 Å (of which 1 I is now 2.10 Å away), and lies 1.4 Å off the site, and one I atom has moved 1.1 Å off its site. At a charge of +2, it has 1 O at 1.16 Å, where O had 1 I at 1.84 Å (of which 1 I is now 2.65 Å away), and lies 1.0 Å off the site, and 2 O atoms have moved 1.0 to 1.2 Å off their sites. At a charge of +4, it has 1 O at 1.14 Å, where O had 1 I at 1.84 Å (of which 1 I is now 2.77 Å away), and lies 1.1 Å off the site, and one I atom has moved 1.1 Å away from the defect's site.", "At a charge of +4, DD-RSH-CAM leaves a force of 2.8 eV/Å, net of any in the perfect cell, on an atom, so that state might gain up to some tenths of an eV by relaxing.", "No charge more positive than +4 was calculated, though it may reach one, so a level may be missing. Only the nearest neighbours are listed, so longer bonds may be left out."]}, "run_times": {"this_property": ["Our DFT code, r²SCAN DFPT permittivity and Born charges with their ground state (24 atoms, 24 k-points, further k-points of its own for the field's response): 59 s on 16 vCPUs (Intel Xeon).", "Our DFT code, RPA@r²SCAN dielectric matrix at one q-point with its ground state (24 atoms, 2 k-points, 1,473 empty bands, 150 eV screening cutoff): 29 s on 16 vCPUs (AMD EPYC).", "Our DFT code, DD-RSH-CAM single point (24 atoms, 24 k-points): 98 s on 16 vCPUs (AMD EPYC).", "Our DFT code, DD-RSH-CAM's screened stand-in single point with band energies (24 atoms, 24 k-points, bands at 4 k-points): 4.0 min on 16 vCPUs (Intel Xeon).", "Our DFT code, r²SCAN single point (24 atoms, 24 k-points): 15 s on 4 vCPUs (AMD EPYC).", "Our DFT code, r²SCAN single point (24 atoms, 120 k-points): 10 s on 16 vCPUs (AMD EPYC).", "Our DFT code, r²SCAN single point with band energies, 3 runs (24 atoms, 24 k-points): from 13 s (bands at 48 k-points) to 21 s (bands at 61 k-points) on 16 vCPUs, summing to 54 s.", "Our DFT code, HSE06 single point with band energies (24 atoms, 24 k-points, bands at 4 k-points): 2.8 min on 16 vCPUs (AMD EPYC).", "Our DFT code, r²SCAN single point with band energies (24 atoms, 75 k-points, bands at 4 k-points): 31 s on 4 vCPUs (AMD EPYC).", "Our DFT code, r²SCAN DFPT Γ-point phonons, permittivity and Born charges with their ground state (24 atoms, 24 k-points, further k-points of its own for the field's response): 1.8 min on 16 vCPUs (AMD EPYC).", "Our DFT code, r²SCAN DFPT Γ-point phonons with their ground state (24 atoms, 100 k-points): 3.3 min on 16 vCPUs (AMD EPYC).", "pydefect, finite-size charge corrections, 33 runs: 2 to 3 s each on 4 vCPUs, summing to 83 s.", "Its runs, timed or not, include those on the perfect crystal, and the semilocal search for the defect's structures."]}}